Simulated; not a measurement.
{"formula": "Fe7Si4O16", "space_group": "P2_1/c", "property": "band gap", "method": {"name": "HSE06, without phonons or spin–orbit coupling", "program": "dft", "known_error": "In our tests on 44 magnetic insulators of 3d metals, HSE06 missed the measured gap, mostly an edge of absorption, by 0.7 eV on average, and was usually too wide."}, "notes": ["Whether the gap is direct is left open, since the calculated cell is nearly 2 copies of a smaller one, whose bands it folds together.", "The remaining notes are on the crystal's structure and ground state.", "r²SCAN+U can choose the wrong magnetic order, or give one to a crystal that really has none."], "values": {"band_gap_eV": 1.75, "gap_type": null, "least_direct_gap_eV": null, "sizes_of_the_largest_moments_within_atomic_spheres_μB": {"Fe": 4.03, "O": 0.11}}, "structure": {"cell": {"a": 11.859, "b": 4.844, "c": 10.32, "beta": 90.85}, "sites": [["Fe", "2a", 0, 0, 0], ["Fe", "4e", 0.1262, 0.0182, 0.2807], ["Fe", "4e", 0.2648, 0.5026, 0.5047], ["Fe", "4e", 0.3809, 0.501, 0.2271], ["Si", "4e", 0.1299, 0.5687, 0.0976], ["Si", "4e", 0.3795, 0.0611, 0.4034], ["O", "4e", 0.0215, 0.7094, 0.1682], ["O", "4e", 0.129, 0.2333, 0.0913], ["O", "4e", 0.1289, 0.7102, 0.9529], ["O", "4e", 0.2408, 0.7099, 0.1692], ["O", "4e", 0.2731, 0.2262, 0.3306], ["O", "4e", 0.371, 0.7302, 0.3932], ["O", "4e", 0.3737, 0.1724, 0.5526], ["O", "4e", 0.4815, 0.1987, 0.3198]], "relaxed_in": "r²SCAN+U (U = 2.5 eV on Fe)", "starting_structure": "a calculated one from the Materials Project"}, "ground_state": {"method": "r²SCAN+U", "program": "dft", "energy_above_hull_meV_per_atom": 19, "band_gap_eV": 1.22, "magnetic_order": "antiferromagnetic"}, "run_times": {"this_property": ["HSE06 single point with band energies (54 atoms, 12 k-points, bands at 6 k-points, spin-polarised): 2.6 min on 32 vCPUs (AMD EPYC)."]}}